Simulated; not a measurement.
{"material": "amorphous Zr₀.₉Sr₀.₁O₁.₉ on monolayer MoTe₂", "family": "amorphous insulators on monolayer channels", "design": {"channel": "MoTe2", "host": "Zr", "guest": "Sr", "share": 0.1, "nitrogen": 0}, "what": "band alignment of amorphous Zr₀.₉Sr₀.₁O₁.₉ and monolayer MoTe₂, as the mean of 16 stacks", "method": "A stack is periodic, with one perfect trigonal prismatic sheet of 12 formula units between the two faces of a film of the insulator. The film was melted and quenched alone by the learned potential PET-MAD, with every mass set to 25 u, and four hydrogens on each face, which extra anions balance (two H₂O in an oxide). Restraints kept it within 21 Å, the anions apart, and each hydrogen on an anion near its face. That potential, with D3's dispersion, laid the sheet on the film and set the stack's height. Then r²SCAN+rVV10 relaxed its atoms for up to about eight steps at Γ, and r²SCAN at one other k-point lined up the sheet and the film's middle by the potentials at their atoms. The insulator's edges are medians over 6 cells of the glass alone, which PET-MAD quenched and r²SCAN relaxed. They are from PBE0 with 1/ε∞ of exact exchange, in one snapshot of PET-MAD's zero-point and 300 K vibrations. The sheet is cut from the 2H crystal, as r²SCAN+rVV10 relaxes that. Its edges are the free sheet's in HSE06, each moved as spin–orbit coupling moves r²SCAN's. The code is our DFT code, but for the crystal, the spin–orbit shifts and the glass's ε∞, which are VASP's. The optical permittivity is from r²SCAN in VASP.", "check_against_measurements": {"summary": "This method failed its check, against 20 barriers for holes by photoemission on MoS₂ and WS₂ of one or more layers. A change of insulator was 1.31 eV off (root mean square), where 0.5 was allowed and predicting no change gives 1.28. The values were 1.0 eV off, and the worst, one each of TiO₂ and ZnO, 2.5 eV. Three changes of channel on silica were 0.95 eV off, against 0.57. Six conduction edges by internal photoemission were from 0.4 eV too low to 1.4 eV too high. These figures are from before hydrogen was tethered to the anions in the melt. The channel's gap, which the barrier for electrons subtracts, is unchecked, as are the density, the permittivity and the bonds.", "properties": {}}, "caveats": ["The barriers rest on the dipoles of the film's faces, which the potential and the assumed amount of hydrogen set, and the standard errors leave that out. The potential feels no long-range field, and nothing keeps a film unpolarised. So a stack's barriers are for the film's middle, between faces whose own can differ by 2 eV. An insulator that is grown on a sheet may meet it quite differently, and its screening of the sheet's gap isn't included.", "A stack has a gap if r²SCAN gives it over 0.3 eV at its one k-point. The others are averaged in, and the mean is unsound if they are the majority.", "By our own rule, a cell is partly crystallised if its cations' strongest Bragg peak is over half a perfect crystal's. Glassy ones have 0.15 to 0.4 of it, and some lie between.", "The hybrid's gaps of these glasses can miss those of real films by about 2 eV either way. Silica's is 9.9 eV against a measured 8.9 (Afanas'ev and Stesmans, 2000).", "The quick quench leaves defects in some films, such as molecules of water, or silicon with under four anions."], "percent_of_stacks_with_a_gap": 100.0, "channel_gap_ev": 1.373, "values": {"electron_barrier_ev": 1.732, "hole_barrier_ev": 2.469, "insulator_gap_ev": 5.574, "density_g_cm3": 5.159, "optical_permittivity": 4.342}, "standard_errors_of_sampling": {"electron_barrier_ev": 0.094, "hole_barrier_ev": 0.09, "insulator_gap_ev": 0.067, "density_g_cm3": 0.041, "optical_permittivity": 0.06}, "standard_deviation_between_stacks_ev": 0.324, "with_the_glass_edges_from": {"r2scan": {"electron_barrier_ev": 1.317, "hole_barrier_ev": 1.624}, "hse06": {"electron_barrier_ev": 1.649, "hole_barrier_ev": 2.336}, "dielectric_dependent_pbe0_at_rest": {"electron_barrier_ev": 1.961, "hole_barrier_ev": 2.603}}, "partly_crystallised_but_counted_with_the_rest": {"stacks": "0 of 16", "cells_of_the_glass": "0 of 6"}, "estimate_for_four_sheets": {"how": "No such stack was calculated. Four free sheets' edges are placed by the potentials at their outermost sheet's atoms, in the monolayer's line-up. They are from a 6×6 k-mesh, which can widen the gap by about 0.1 eV.", "electron_barrier_ev": 1.752, "hole_barrier_ev": 2.462, "channel_gap_ev": 1.36}, "definitions": "The barrier for holes is the channel's valence edge less the insulator's, and that for electrons is the insulator's conduction edge less the channel's. By our own rule, the glass's valence edge passes over one filled level for every 20 anions, which in oxides usually puts it 0.2 to 0.7 eV under the highest, and with nitrogen can put it further. Its conduction edge passes over up to as many empty levels that are spread over fewer than ten atoms.", "run_times": ["r²SCAN and HSE06 on the channel in our DFT code, 2 runs (3 to 12 atoms): 17 to 235 s each on 16 vCPUs (AMD EPYC, Intel Xeon).", "melt, quench and vibrations of the glass with PET-MAD, 6 runs (99 atoms): 1,407 to 3,397 s each on 4 vCPUs (AMD EPYC).", "r²SCAN relaxation of the glass in our DFT code, 6 runs (99 atoms): 95 to 653 s each on 16 vCPUs (AMD EPYC, Intel Xeon).", "levels of the glass in our DFT code, once with HSE06 and twice with dielectric-dependent PBE0, 6 runs (99 atoms): 239 to 383 s each on 16 vCPUs (AMD EPYC, Intel Xeon).", "melt and quench of the film with PET-MAD, 16 runs (148 atoms): 1,326 to 3,164 s each on 4 vCPUs (AMD EPYC, Intel Xeon).", "relaxation of the sheet on the film with PET-MAD and D3, 16 runs (184 atoms): 489 to 826 s each on 4 vCPUs (AMD EPYC).", "r²SCAN+rVV10 relaxation of the stack in our DFT code, 16 runs (184 atoms): 128 to 544 s each on 16 vCPUs (AMD EPYC, Intel Xeon)."]}